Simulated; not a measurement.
{"series": "CO through sheets with a six-atom hole (one ring) whose 6 rim atoms each carry one H", "what_changes": "the sheet", "about": "These values are gathered from the members' own records, and the series may have further members that aren't given here. A pair of members is compared in the methods that have both. The methods disagree on it if two put it in opposite orders, each by more than any stated margin, and it's otherwise too close to tell if one is within that margin. Signs are counted likewise. A percentage is null where the mean size is within the margin. Agreement between methods doesn't show that they're right.", "quantities": [{"quantity": "the highest saddle on the lowest way through that was found, over the free gas and the empty sheet (negative where it's no barrier to a molecule that comes from the gas), in eV", "methods_and_checks": ["Plane-wave PAW DFT in VASP 6.6.1, on a neutral, free-standing sheet. r²SCAN+rVV10 (in TaS₂ and NbS₂, rev-vdW-DF2) relaxed the minima and paths, which the learned potential PET-MAD-S 1.6 proposed, and the other functionals are single points at its structures. Energies are static, with no zero-point terms. This kind missed four of its five marks against measurements, in r²SCAN+rVV10, one of them only for want of two rates. The barriers out of bilayer silica's cage for Ar, Kr and Xe are 1% under, 11% over and 22% over those that we infer from release temperatures on Ru (Zhong et al., Adv. Funct. Mater. 29, 1806583), so their rise from Ar to Xe is 57% too steep. Ten wells on graphene are 19% deeper in all than values scaled from graphite's, and neon's twice as deep. Three wells' heights are within 4%. Of twelve measured limits on rates through perfect sheets, ten are met, and for two we have no rate. We found no measured barrier for a known vacancy, boundary or hole, so those are unchecked. The search can miss a lower path or minimum. Eight random cases were searched again, harder and from another seed: seven gave the same within 2 meV, and one a top 16% higher. In cells 1.8 times as large, three cases on graphene and h-BN had tops and wells within 7%. The other functionals are at the main one's lattice constant, so part of their spread is strain. In graphene and h-BN, RPBE gains about 0.8 eV for each Å by which the sheet's bonds lengthen in all, which can be most of a low barrier, and rev-vdW-DF2 a third of that. On the chalcogenides that turns the relaxations' noise into up to 0.01 eV, or all of helium's well. "], "members": [{"member": "graphene", "r²SCAN+rVV10": 1.66, "HSE06+D3(BJ)": 1.81, "rev-vdW-DF2": 1.65, "RPBE+D3(0)": 1.53}, {"member": "monolayer h-BN", "note": "At the top the sheet's bonds are 0.42 Å longer in all than when it is empty. By a fit across our cases, that alone lowers RPBE+D3(0)'s value by about 0.3 eV, as the sheet isn't at its own lattice constant, so the spread here isn't that of the fully relaxed methods.", "r²SCAN+rVV10": 1.3, "HSE06+D3(BJ)": 1.45, "rev-vdW-DF2": 1.26, "RPBE+D3(0)": 1.07}], "agreement": {"margin": 0.05, "all methods": {"on_each_member's_sign": {"agree": 2, "disagree": 0}, "on_each_pair's_order": {"agree": 1, "disagree": 0}}, "HSE06+D3(BJ) against r²SCAN+rVV10": {"on_each_member's_sign": {"agree": 2, "disagree": 0}, "on_each_pair's_order": {"agree": 1, "disagree": 0}, "mean_difference": 0.15, "mean_absolute_difference_as_percent_of_the_mean_size": 10.1, "mean_absolute_difference_in_changes_between_members_as_percent_of_their_mean_size": 0.0}, "rev-vdW-DF2 against r²SCAN+rVV10": {"on_each_member's_sign": {"agree": 2, "disagree": 0}, "on_each_pair's_order": {"agree": 1, "disagree": 0}, "mean_difference": -0.025, "mean_absolute_difference_as_percent_of_the_mean_size": 1.7, "mean_absolute_difference_in_changes_between_members_as_percent_of_their_mean_size": 8.3}, "RPBE+D3(0) against r²SCAN+rVV10": {"on_each_member's_sign": {"agree": 2, "disagree": 0}, "on_each_pair's_order": {"agree": 1, "disagree": 0}, "mean_difference": -0.18, "mean_absolute_difference_as_percent_of_the_mean_size": 12.2, "mean_absolute_difference_in_changes_between_members_as_percent_of_their_mean_size": 27.8}}}, {"quantity": "the lowest unbonded minimum that was found at the opening before any hump of the way through, from above, over the free gas and the empty sheet (negative where it binds), in eV", "methods_and_checks": ["Plane-wave PAW DFT in VASP 6.6.1, on a neutral, free-standing sheet. r²SCAN+rVV10 (in TaS₂ and NbS₂, rev-vdW-DF2) relaxed the minima and paths, which the learned potential PET-MAD-S 1.6 proposed, and the other functionals are single points at its structures. Energies are static, with no zero-point terms. This kind missed four of its five marks against measurements, in r²SCAN+rVV10, one of them only for want of two rates. The barriers out of bilayer silica's cage for Ar, Kr and Xe are 1% under, 11% over and 22% over those that we infer from release temperatures on Ru (Zhong et al., Adv. Funct. Mater. 29, 1806583), so their rise from Ar to Xe is 57% too steep. Ten wells on graphene are 19% deeper in all than values scaled from graphite's, and neon's twice as deep. Three wells' heights are within 4%. Of twelve measured limits on rates through perfect sheets, ten are met, and for two we have no rate. We found no measured barrier for a known vacancy, boundary or hole, so those are unchecked. The search can miss a lower path or minimum. Eight random cases were searched again, harder and from another seed: seven gave the same within 2 meV, and one a top 16% higher. In cells 1.8 times as large, three cases on graphene and h-BN had tops and wells within 7%. The other functionals are at the main one's lattice constant, so part of their spread is strain. In graphene and h-BN, RPBE gains about 0.8 eV for each Å by which the sheet's bonds lengthen in all, which can be most of a low barrier, and rev-vdW-DF2 a third of that. On the chalcogenides that turns the relaxations' noise into up to 0.01 eV, or all of helium's well. "], "members": [{"member": "graphene", "r²SCAN+rVV10": -0.195, "HSE06+D3(BJ)": -0.195, "rev-vdW-DF2": -0.173, "RPBE+D3(0)": -0.198}, {"member": "monolayer h-BN", "r²SCAN+rVV10": -0.128, "HSE06+D3(BJ)": -0.11, "rev-vdW-DF2": -0.115, "RPBE+D3(0)": -0.134}], "agreement": {"margin": 0.02, "all methods": {"on_each_member's_sign": {"agree": 2, "disagree": 0}, "on_each_pair's_order": {"agree": 1, "disagree": 0}}, "HSE06+D3(BJ) against r²SCAN+rVV10": {"on_each_member's_sign": {"agree": 2, "disagree": 0}, "on_each_pair's_order": {"agree": 1, "disagree": 0}, "mean_difference": 0.009, "mean_absolute_difference_as_percent_of_the_mean_size": 5.6, "mean_absolute_difference_in_changes_between_members_as_percent_of_their_mean_size": 26.9}, "rev-vdW-DF2 against r²SCAN+rVV10": {"on_each_member's_sign": {"agree": 2, "disagree": 0}, "on_each_pair's_order": {"agree": 1, "disagree": 0}, "mean_difference": 0.0175, "mean_absolute_difference_as_percent_of_the_mean_size": 10.8, "mean_absolute_difference_in_changes_between_members_as_percent_of_their_mean_size": 13.4}, "RPBE+D3(0) against r²SCAN+rVV10": {"on_each_member's_sign": {"agree": 2, "disagree": 0}, "on_each_pair's_order": {"agree": 1, "disagree": 0}, "mean_difference": -0.0045, "mean_absolute_difference_as_percent_of_the_mean_size": 2.8, "mean_absolute_difference_in_changes_between_members_as_percent_of_their_mean_size": 4.5}}}]}